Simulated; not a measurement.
{"formula": "ZnBeSi2N4", "space_group": "I-4", "property": "surface energy and band edges", "of": {"face": "(1 0 1)", "terminations": ["half a plane of Zn, with N at 0.51 Å beneath it as cut", "half a plane of Zn, with N at 0.56 Å beneath it as cut"]}, "method": {"name": "r²SCAN on a slab", "program": "dft"}, "notes": ["The cut leaves half of one plane on each side, and a face that ends in a whole plane can have very different values.", "The cut breaks 10.2 Zn–N (1.98 Å), 5.1 Be–N (1.82 Å) and 5.1 Si–N (1.76 Å) bonds per nm², for the two new faces together.", "The slab's two sides differ, so its energy and stress are their means, and any pair of numbers is in the order of the terminations.", "The slab is bare and stoichiometric. A learned potential (PET-OMat) chose its cut.", "The remaining notes are on the crystal's structure and ground state.", "The gap in r²SCAN is typically 20 to 30% too narrow, by our tests."], "caution": "Some of these results are doubtful; see the notes after them.", "values": {"mean_surface_energy_J_per_m2": null, "ionisation_energy_eV": null, "electron_affinity_eV": null}, "structure": {"cell": {"a": 4.24, "c": 8.256}, "sites": [["Zn", "2a", 0, 0, 0], ["Be", "2c", 0, 0.5, 0.25], ["Si", "2b", 0, 0, 0.5], ["Si", "2d", 0, 0.5, 0.75], ["N", "8g", 0.219, 0.2311, 0.6336]], "relaxed_in": "r²SCAN", "starting_structure": "a calculated one from the Open Quantum Materials Database", "slab": {"atoms": 80, "thickness_A": 18.9, "surface_cell": {"a": 5.1, "b": 7.87, "gamma": 101.6}}}, "ground_state": {"method": "r²SCAN", "program": "dft", "energy_above_hull_meV_per_atom": 51, "magnetic_order": "none"}, "notes_on_the_results": {"notes": ["As cut, the slab has an electric field inside, from a polar cut or from charge that passes between its sides, and it wasn't relaxed. Another termination of this face needn't have one. Such a field tilts a slab's levels, and makes its energy depend on its thickness. So its figures are unreliable, and none is given as a value."], "on_the_method": {"known_error": "None applies, since it gives no value."}}, "run_times": {"this_property": ["The learned potential PET-OMat, first guess at the structure, which DFT may not use (8 atoms): 8 s on 4 vCPUs (AMD EPYC).", "The learned potential PET-OMat, screening and relaxations of candidate slabs, 4 runs (at most 128 atoms): from 69 s (1 face) to 5.8 min (13 faces) on 16 vCPUs, summing to 11 min.", "r²SCAN single point, 14 runs: from 12 s (56 atoms, 6 k-points, cell with vacuum) to 3.6 min (40 atoms, 143 k-points, cell with vacuum) on 16 vCPUs, summing to 14 min.", "r²SCAN single point, 4 runs: from 8 s (8 atoms, 160 k-points) to 16 s (32 atoms, 9 k-points, cell with vacuum) on 4 vCPUs (AMD EPYC), summing to 48 s.", "r²SCAN single point, 2 runs (8 atoms): 6 s (144 k-points) and 12 s (170 k-points) on 4 vCPUs (AMD EPYC).", "r²SCAN single point, 2 runs: 14 s (8 atoms, 2,574 k-points) and 20 s (32 atoms, 16 k-points, cell with vacuum) on 16 vCPUs.", "r²SCAN relaxation in a fixed cell (32 atoms, 16 k-points, cell with vacuum, 5 steps): 28 s on 4 vCPUs (Intel Xeon 6975P-C).", "r²SCAN relaxation in a fixed cell, 3 runs (cell with vacuum, 5 steps): from 20 s (56 atoms, 8 k-points) to 40 s (88 atoms, 8 k-points) on 16 vCPUs (AMD EPYC), summing to 82 s.", "r²SCAN single point with band energies, 2 runs (cell with vacuum): 42 s (48 atoms, 16 k-points, bands at 38 k-points) and 1.8 min (88 atoms, 10 k-points, bands at 26 k-points) on 16 vCPUs (AMD EPYC).", "r²SCAN single point with band energies, 2 runs (8 atoms, bands at 1 k-point): 4 s (75 k-points) and 4 s (5×5×5 k-mesh) on 4 vCPUs (AMD EPYC).", "HSE06 single point with band energies (8 atoms, 75 k-points, bands at 3 k-points): 9 s on 16 vCPUs (AMD EPYC).", "HSE06 single point, 2 runs (cell with vacuum): 30 s (32 atoms, 9 k-points) and 57 s (56 atoms, 6 k-points) on 16 vCPUs (AMD EPYC).", "Together these used 8.4 vCPU-hours.", "These runs were for 5 cuts of its faces together."]}}